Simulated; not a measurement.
{"formula": "Mg5In2", "space_group": "Cmcm", "property": "Bader charges", "method": {"name": "r²SCAN, with Bader's analysis of the density", "program": "our DFT code", "known_error": "In our tests on over 100 crystals, our DFT code's and VASP's mean charges of an element differed by 0.01 e in the median, and by about 0.3 e at most, in perchlorates, where our DFT code's match a calculation with all the electrons."}, "notes": ["Sites are numbered by element in the order of the structure's list, and are given only where an element's atoms differ by 0.05 e or more.", "A Bader charge is not an oxidation state: in a salt it's usually smaller, and in an alloy it also counts how the atoms share the space.", "Our own script averages the atoms' charges, and gives any maximum of the density on a bond between two like atoms of a non-metal or metalloid to those atoms.", "Electrons between the atoms, as in an electride, count as an atom's unless the density has a maximum there."], "caution": "The crystal's structure or ground state is in some doubt; see the notes after the results.", "structure": {"cell": {"a": 3.357, "b": 38.35, "c": 4.94}, "sites": [["Mg", "4c", 0, 0.0242, 0.25], ["Mg", "4c", 0, 0.2392, 0.25], ["Mg", "4c", 0, 0.4544, 0.25], ["Mg", "4c", 0, 0.6676, 0.25], ["Mg", "4c", 0, 0.882, 0.25], ["In", "4c", 0, 0.5911, 0.25], ["In", "4c", 0, 0.8058, 0.25]], "relaxed_in": "r²SCAN", "starting_structure": "a calculated one from the Alexandria database"}, "values": {"mean_charges_e": {"Mg": 1.06, "In": -2.66}, "charges_of_unlike_sites_e": {"Mg1": 0.2, "Mg2": 1.32, "Mg3": 1.07, "Mg4": 1.36, "Mg5": 1.36, "In1": -2.62, "In2": -2.69}, "mean_basin_volumes_Å3": {"Mg": 11.9, "In": 49.7}}, "ground_state": {"method": "r²SCAN", "program": "our DFT code", "energy_above_hull_meV_per_atom": 22, "magnetic_order": "none"}, "notes_on_the_results": {"notes": ["The remaining notes are on the crystal's structure and ground state.", "The crystal's relaxation moved far from the starting structure.", "Another structure of this formula, one from the Materials Project in space group Ibam, lies 22 meV per atom below the crystal."]}, "run_times": {"this_property": ["Our DFT code, r²SCAN single point with Bader charges (14 atoms, 450 k-points): 9 s on 16 vCPUs (AMD EPYC)."]}}